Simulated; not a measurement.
{"step": "Al(C2H5)3* → Al(C2H5)2* + C2H5*", "covered_by": "F*, 10 in the cell, or 9.8 a nm²", "face": "IrAl(110)", "about": "Part of a network of reactions for the thermal atomic layer deposition of IrAl on itself. The slab was cut from the crystal at rev-vdW-DF2's lattice (a = 3.006 Å), and is 6.5 Å thick, with its lowest 50% of atoms held and Al and Ir outermost. In rev-vdW-DF2 it had the lowest surface energy, by only 1 to 3%, of 8 endings of 5 low-index faces that aren't polar, each in its smallest cell, at chemical potentials midway between those of the film's equilibria with its two neighbouring solids. In rev-vdW-DF2's tests of this slab with Cl, CO and an adatom, a finer k-mesh than the energies' moved an energy of adsorption by up to 0.04 eV (2.2%), a wider cell (where the site was the same) by 0.02 eV (1.0%), and more held layers by 0.08 eV (4.1%), where the percentages are of those energies' mean size.", "method": "Plane-wave PAW DFT in our DFT code. rev-vdW-DF2 made the structures and vibrations, from starts that learned potentials proposed, and r²SCAN+rVV10, optB88-vdW and RPBE are single points on those structures. optB88-vdW is close kin to rev-vdW-DF2, so their agreement shows little. RPBE has no dispersion, so it binds large fragments too weakly, to the slab and to each other. A star marks what is adsorbed. Energies are electronic, with no zero-point energy unless they say so. PET-MAD ran with D3 dispersion. The slab is Al32Ir32, with its lowest 32 atoms held, in a cell of 1.02 nm² by 25 Å, with a dipole correction. Its k-mesh is 2×2 shifted for structures and 3×3 for energies, which are extrapolated from a Gaussian smearing of 0.2 eV. Each energy had a search for lower electronic states. rev-vdW-DF2's also tested for a magnet, and the other methods have spin only where it found one. In a bond or a structure the slab's atoms are marked (s) and the layer's (l), and z is from the slab's highest atom under the layer alone. Atoms count as bonded within 1.22 times the sum of their covalent radii plus 0.1 Å, and hollows of different stacking aren't told apart. Wavenumbers are with the slab held still, so by the reduced mass the stretch of a bond to one of its atoms is too low, by up to about half where that atom is much the lighter. The layer is held still too, so the stretch of a heavy atom's bond to one of its light atoms can be several times too low. The layer's copies are spectators, and whatever the equation names is added to them. Every structure has that same count, which stay whole on the slab but are arranged anew, and its energy is taken against the layer alone, as its own search arranged it, which needn't be the lowest way. What is added can squeeze the spectators into the rest of a small cell, which can cost more than on a wide face at this coverage. Only a metal atom that is added, bare or in a complex, may bond to spectators, and not if one of its ligands is their like. Any other bond to one counts as another species, and so as another step. Whether such a layer would form, or last at a process's temperature, isn't tested here. Each reactant and product is at its lowest found, in a cell of its own with the whole layer. But Al(C2H5)3* was sought by landing the free molecule, so a lower form may lie behind a barrier. A path may pass through such a form, and the values still count from the given one.", "the_layer_alone_in_rev-vdW-DF2": {"copies_by_their_bonds": {"F to 1 Al": 4, "F to 2 Al and 1 Ir": 2, "F to 1 Al and 1 Ir": 2, "F to 2 Al": 2}, "it_rebuilds_the_face": "It moves atoms of the slab by up to about 1.5 Å."}, "search": "The learned potential PET-MAD began 18 scans and 40 guesses with the bonds half made, tried tops in 80 further arrangements of the spectators, and refined the lowest. DFT tried 2 of its lowest paths, and a lower one may exist. Moves between sites, of the spectators too, are taken to be faster than the step.", "known_errors": ["Against 15 barriers of small molecules on Ru, Rh, Ir and NiAl, derived from measurements (three are those of functionals that match molecular beams, one of them RPBE), the mean absolute error was 0.41 eV (46% of the mean size) in rev-vdW-DF2, 0.50 (55%) in r²SCAN+rVV10, 0.35 (39%) in optB88-vdW and 0.16 (18%) in RPBE. On average rev-vdW-DF2 put the 7 from the gas 0.56 eV (77%) too low, the 5 splittings on the surface 0.29 eV (31%) too low and the 3 recombinations 0.28 eV (22%) too high. In rev-vdW-DF2, 29 differences between them of over 0.2 eV (0.87 on average) were 58% off, and 86% had the right sign. So rev-vdW-DF2 missed our pass mark (0.2 eV and 25%, with differences under 50% off and 85% right in sign). RPBE met it. Trends between faces are barely tested. No measured case had a halogen, a precursor or a large ligand, or was on Mo or a silicide.", "In all 26 whole reactions that were checked against tabulated enthalpies (of metal halides, carbonyls and RuO₄), all four methods put the way from the gaseous precursor to the film too far uphill, by a mean 1.6 to 1.9 eV a molecule (47% to 57% of the mean size). Their spread doesn't show this error, and how it's shared among the steps is unknown.", "That check is of clean faces. Among spectators only two values were checked, water's binding among O on Ru and CO's barrier to burning among O on Rh (with 0.44 of a layer, against the measured 0.5), and the mean absolute error was 0.18 eV (20% of the mean size) in rev-vdW-DF2, 0.33 (37%) in r²SCAN+rVV10, 0.18 (21%) in optB88-vdW and 0.27 (30%) in RPBE. These are too few for a pass.", "A lower arrangement may exist. A fragment that is no step's reactant has seldom had such a start.", "Of 161 random states and tops on covered faces, a search twice as long from another seed found one lower by over 0.1 eV for 29 (18%), by 1.12 eV at most, and only a higher one for 25. It found one for 1 of the 2 that had none.", "In 14 random cases with no spin in the narrower cells, VASP's r²SCAN+rVV10 gave the saddles' heights over their two ends within 0.008 eV of this program's on average (1.0% of their mean size), and 0.04 eV at worst."], "outcome": "The top is a saddle that was converged on DFT's forces, with a negative curvature along its mode. DFT relaxations from its two sides gave the structures before and after it. Those could stop at 0.05 eV/Å, so either may be a shelf and no true minimum.", "top_above_the_reactants_eV": {"covered": {"rev-vdW-DF2": 0.0, "r²SCAN+rVV10": 0.02, "optB88-vdW": 0.01, "RPBE": 0.02, "range": "0.02 eV, of values near zero (0.02 eV without RPBE)"}}, "top_above_the_free_molecule_eV": {"covered": {"rev-vdW-DF2": -2.33, "r²SCAN+rVV10": -3.1, "optB88-vdW": -2.23, "RPBE": -0.13, "range": "2.97 eV, 153% of their mean size (0.87 eV without RPBE)", "signs": "agree"}}, "rates": {"about": "By transition-state theory, at kT/h over the highest in free energy of the top and the two sides, with no tunnelling, diffusion or count of equivalent paths. Where two fragments meet, a constant is per site, and is to be multiplied by both coverages. The adsorbate's atoms vibrate harmonically on a rigid slab, with imaginary modes and those under 50 cm⁻¹ raised to that, which understates the entropy of what is loosely bound. They leave out the layer's own vibrations and the entropy of its arrangements. The products apart have no energy here, so no rise to them is counted.", "°C": [200, 300, 400], "forward": {"rev-vdW-DF2_zero_point_change_to_the_top_eV": -0.01, "rev-vdW-DF2_prefactor_over_the_top_at_300_°C_per_s": "3.6e+12", "log10_rate_constant_per_s": {"rev-vdW-DF2": [12.6, 12.6, 12.6], "r²SCAN+rVV10": [12.4, 12.4, 12.5], "optB88-vdW": [12.6, 12.6, 12.6], "RPBE": [12.5, 12.5, 12.5], "range": [0.2, 0.2, 0.1], "range_without_RPBE": [0.2, 0.2, 0.1]}}, "from_the_gas": {"about": "Of an ideal gas that is trapped at every collision, and then either leaves or takes this step, on 15 sites a nm². It assumes a free way to where the path begins, which may be a ready hole in the layer, so the real chance may be orders of magnitude lower.", "collisions_per_site_and_s_at_10_Pa": [7600.0, 6900.0, 6300.0], "log10_chance_per_collision_if_the_way_in_is_free": {"rev-vdW-DF2": [0.0, 0.0, 0.0], "r²SCAN+rVV10": [0.0, 0.0, 0.0], "optB88-vdW": [0.0, 0.0, 0.0], "RPBE": [-8.8, -8.7, -8.7], "range": [8.8, 8.7, 8.7], "range_without_RPBE": [0.0, 0.0, 0.0]}}}, "in_rev-vdW-DF2": {"apart": {"Al(C2H5)3*": "Al to 1 Al and 2 Ir; C to 1 Ir (×2); Al to a spectator's F"}, "along_the_path": {"before": {"eV_against_the_top_on_the_structures_mesh": 0.0, "parting_Al1–C16_Å": 2.29, "bonded": "Al to 1 Al and 2 Ir; C to 1 Ir (×2); Al to a spectator's F"}, "top": {"eV_against_the_top_on_the_structures_mesh": 0.0, "parting_Al1–C16_Å": 2.43, "bonded": "Al to 1 Al and 1 Ir; C to 1 Ir (×2); Al to a spectator's F"}, "after": {"eV_against_the_top_on_the_structures_mesh": -0.84, "parting_Al1–C16_Å": 3.92, "bonded": "Al to 1 Al; C to 1 Ir (×2); Al to a spectator's F (×2)"}}, "at_the_top": {"bonds_to_the_slab_Å": {"Al1–Ir(s)": [2.54], "Al1–Al(s)": [2.74], "C2–Ir(s)": [2.29], "C16–Ir(s)": [2.24]}, "own_bonds_Å": {"Al1–C2": 2.36, "C2–C5": 1.53, "Al1–C9": 1.97, "C9–C12": 1.54, "Al1–C16": 2.43, "C16–C19": 1.54}, "bader_charge_e": 1.17, "bader_charges_e": {"Al1": 2.28, "C2": -0.31, "C5": 0.02, "C9": -0.64, "C12": 0.03, "C16": -0.33, "C19": 0.01}, "work_function_eV": {"the_layer_alone": 6.72, "with_it": 5.52}, "wavenumbers_cm-1": "46 63 93 103 132 137 149 175 185 216 237 247 256 285 312 329 348 370 405 409 584 636 644 695 882 924 929 948 954 957 964 988 1005 1169 1183 1188 1196 1200 1228 1356 1368 1379 1382 1392 1412 1427 1444 1449 1459 1463 1487 2811 2866 2877 2917 2935 2942 2945 2960 2982 2983 2999 3011 3014 3032 3066", "to_the_nearest_spectators_Å": ["Al1–F(l) 1.79", "H3–F(l) 2.05", "H22–F(l) 2.18"], "structure_Å": "Al1 0.00 0.00 0.89; C2 2.29 0.57 0.76; H3 3.29 0.11 0.71; H4 1.92 -0.10 1.56; C5 2.42 1.97 1.34; H6 1.46 2.46 1.54; H7 2.99 1.94 2.29; H8 2.99 2.64 0.66; C9 -0.20 0.47 2.79; H10 -0.28 1.57 2.78; H11 0.69 0.23 3.39; C12 -1.47 -0.10 3.46; H13 -1.60 0.31 4.47; H14 -1.42 -1.20 3.57; H15 -2.37 0.14 2.88; C16 -0.60 -2.36 0.90; H17 -1.30 -1.62 1.34; H18 -1.22 -3.25 0.97; C19 0.61 -2.58 1.84; H20 1.25 -1.71 2.01; H21 0.24 -2.89 2.83; H22 1.28 -3.37 1.48; Al(s) -1.40 0.31 -1.46; Ir(s) 1.27 0.40 -1.28; Ir(s) -0.40 -2.19 -1.33; F(l) -1.64 0.48 0.34; F(l) 4.97 0.88 -0.17; F(l) 0.25 -5.12 0.69"}}, "notes": ["On the clean face's lowest proposed path DFT found no saddle, as it only falls towards the products, so there is no top to compare."], "doubts": ["The barrier to getting through the layer from the gas has no estimate here, and may be what limits this step.", "Some of these results are doubtful; see the notes after them."], "notes_on_the_results": {"doubts": ["Al(C2H5)3*, with the layer, moves an atom of the slab by about 1.99 Å, so it doesn't simply lie on the face as that was cut.", "In rev-vdW-DF2 3 of 9 starts of Al(C2H5)3* didn't stay as they were. The lowest of those became Al(C2H5)* + CH3CH2CH2CH3*, 2.52 eV below the given state, which may be short-lived.", "On PET-MAD 35 of 112 starts of Al(C2H5)3* broke up, so it may split where it reaches the slab, as most of those starts put it in a ready hole in the layer. Its state is only the lowest that stayed whole.", "On a rigid slab the saddle has no imaginary mode, so its lowest one is left out of the rates.", "The top, with the layer, moves an atom of the slab by about 2.02 Å, so it doesn't simply lie on the face as that was cut."]}, "run_times": ["a search for a fragment's layers with the learned potential PET-MAD (84 atoms): 1,885 s on 16 vCPUs (AMD EPYC).", "anneals by molecular dynamics, and relaxations with a learned potential, and not DFT (74 atoms): 93 s on one shared H100.", "relaxations with a learned potential, and not DFT (74 atoms): 2 s on one shared H100.", "rev-vdW-DF2 relaxation of a slab in our DFT code, 5 runs (74 atoms): 43 to 194 s each on 16 vCPUs (AMD EPYC, Intel Xeon).", "rev-vdW-DF2 single point on a slab in our DFT code, with a search for lower electronic states, 4 runs (74 to 96 atoms): 24 to 481 s each on 16 vCPUs (AMD EPYC, Intel Xeon).", "a search for a fragment's poses with the learned potential PET-MAD (86 atoms): 1,029 s on 16 vCPUs (AMD EPYC).", "a search for a step's saddles with the learned potential PET-MAD, 2 runs (86 to 96 atoms): 466 to 2,464 s each on 16 vCPUs (AMD EPYC, Intel Xeon).", "a search for a fragment's poses among spectators with the learned potential PET-MAD (96 atoms): 2,031 s on 16 vCPUs (AMD EPYC).", "rev-vdW-DF2 search for a saddle and its ends in our DFT code, with the learned potential PET-MAD choosing the steps (96 atoms): 2,927 s on 16 vCPUs (Intel Xeon).", "r²SCAN+rVV10 single point on a slab in our DFT code, with a search for lower electronic states, 2 runs (74 to 96 atoms): 115 to 118 s each on 16 vCPUs (AMD EPYC).", "optB88-vdW single point on a slab in our DFT code, with a search for lower electronic states, 2 runs (74 to 96 atoms): 34 to 35 s each on 16 vCPUs (AMD EPYC).", "RPBE single point on a slab in our DFT code, with a search for lower electronic states, 2 runs (74 to 96 atoms): 42 to 73 s each on 16 vCPUs (AMD EPYC, Intel Xeon).", "rev-vdW-DF2 force constants of an adsorbate by finite differences in our DFT code, 4 runs (96 atoms): 344 to 500 s each on 16 vCPUs (AMD EPYC)."]}